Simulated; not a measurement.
{"material": "amorphous Nb₀.₇Al₀.₃O₂.₂ on monolayer WSe₂", "family": "amorphous insulators on monolayer channels", "design": {"channel": "WSe2", "host": "Nb", "guest": "Al", "share": 0.3, "nitrogen": 0}, "what": "one periodic stack of amorphous Nb₀.₇Al₀.₃O₂.₂ and monolayer WSe₂, with two interfaces", "formula": "Al12Nb28W12H8O92Se24", "method": "A stack is periodic, with one perfect trigonal prismatic sheet of 12 formula units between the two faces of a film of the insulator. The film was melted and quenched alone by the learned potential PET-MAD, with every mass set to 25 u, and four hydrogens on each face, which extra anions balance (two H₂O in an oxide). Restraints kept it within 21 Å, the anions apart, and each hydrogen on an anion near its face. That potential, with D3's dispersion, laid the sheet on the film and set the stack's height. Then r²SCAN+rVV10 relaxed its atoms for up to about eight steps at Γ, and r²SCAN at one other k-point lined up the sheet and the film's middle by the potentials at their atoms. The insulator's edges are medians over 6 cells of the glass alone, which PET-MAD quenched and r²SCAN relaxed. They are from PBE0 with 1/ε∞ of exact exchange, in one snapshot of PET-MAD's zero-point and 300 K vibrations. The sheet is cut from the 2H crystal, as r²SCAN+rVV10 relaxes that. Its edges are the free sheet's in HSE06, each moved as spin–orbit coupling moves r²SCAN's. The code is our DFT code, but for the crystal, the spin–orbit shifts and the glass's ε∞, which are VASP's.", "check_against_measurements": {"summary": "This method failed its check, against 20 barriers for holes by photoemission on MoS₂ and WS₂ of one or more layers. A change of insulator was 1.31 eV off (root mean square), where 0.5 was allowed and predicting no change gives 1.28. The values were 1.0 eV off, and the worst, one each of TiO₂ and ZnO, 2.5 eV. Three changes of channel on silica were 0.95 eV off, against 0.57. Six conduction edges by internal photoemission were from 0.4 eV too low to 1.4 eV too high. These figures are from before hydrogen was tethered to the anions in the melt. The channel's gap, which the barrier for electrons subtracts, is unchecked, as are the density, the permittivity and the bonds.", "properties": {}}, "caveats": ["The barriers rest on the dipoles of the film's faces, which the potential and the assumed amount of hydrogen set, and the standard errors leave that out. The potential feels no long-range field, and nothing keeps a film unpolarised. So a stack's barriers are for the film's middle, between faces whose own can differ by 2 eV. An insulator that is grown on a sheet may meet it quite differently, and its screening of the sheet's gap isn't included.", "A stack has a gap if r²SCAN gives it over 0.3 eV at its one k-point. The others are averaged in, and the mean is unsound if they are the majority.", "By our own rule, a cell is partly crystallised if its cations' strongest Bragg peak is over half a perfect crystal's. Glassy ones have 0.15 to 0.4 of it, and some lie between.", "The hybrid's gaps of these glasses can miss those of real films by about 2 eV either way. Silica's is 9.9 eV against a measured 8.9 (Afanas'ev and Stesmans, 2000).", "The quick quench leaves defects in some films, such as molecules of water, or silicon with under four anions."], "this_stack": {"electron_barrier_ev": 0.455, "hole_barrier_ev": 3.58, "r2scan_gap_at_one_k_point_ev": 1.715}, "mean_of_all_stacks": {"electron_barrier_ev": -0.098, "hole_barrier_ev": 4.133, "percent_with_a_gap": 100.0}, "partly_crystallised": false, "strongest_bragg_peak_of_the_cations": 0.249, "closest_pair_across_without_hydrogen": {"atoms": "Se–O", "angstrom": 3.19}, "hydrogens_on_no_anion": 0, "oxygens_with_two_or_more_hydrogens": 0, "quench_ps": 14.4, "structure_from_learned_potential": {"lattice_angstrom": [[11.424, 0.0, 0.0], [-5.712, 9.894, 0.0], [0.0, 0.0, 27.431]], "sites_fractional": [["W", 0.1802, 0.6485, 0.0524], ["Se", 0.8461, 0.3151, 0.9907], ["Se", 0.8454, 0.3152, 0.1121], ["W", 0.3457, 0.9818, 0.0519], ["Se", 0.015, 0.6491, 0.992], ["Se", 0.0119, 0.6481, 0.1123], ["W", 0.1791, 0.1488, 0.0517], ["Se", 0.8461, 0.8149, 0.9912], ["Se", 0.8447, 0.8145, 0.1118], ["W", 0.3447, 0.481, 0.0514], ["Se", 0.0126, 0.1486, 0.9909], ["Se", 0.0122, 0.1485, 0.1122], ["W", 0.5119, 0.8151, 0.0518], ["Se", 0.1788, 0.4825, 0.9911], ["Se", 0.1791, 0.481, 0.1125], ["W", 0.511, 0.3138, 0.0514], ["Se", 0.1791, 0.9817, 0.9912], ["Se", 0.1791, 0.9823, 0.1124], ["W", 0.6782, 0.6473, 0.0513], ["Se", 0.3448, 0.3147, 0.9906], ["Se", 0.3456, 0.3152, 0.1124], ["W", 0.8458, 0.9823, 0.0515], ["Se", 0.5118, 0.6484, 0.9909], ["Se", 0.5119, 0.6474, 0.1117], ["W", 0.6788, 0.1488, 0.0514], ["Se", 0.3455, 0.815, 0.9913], ["Se", 0.3465, 0.8158, 0.113], ["W", 0.8459, 0.4811, 0.0513], ["Se", 0.5117, 0.1476, 0.9907], ["Se", 0.5126, 0.1486, 0.1124], ["W", 0.013, 0.8155, 0.0519], ["Se", 0.6784, 0.4805, 0.991], ["Se", 0.6788, 0.4802, 0.1113], ["W", 0.0126, 0.3154, 0.0515], ["Se", 0.6789, 0.9816, 0.991], ["Se", 0.6791, 0.9826, 0.1118], ["O", 0.6024, 0.297, 0.6277], ["O", 0.1112, 0.7339, 0.8285], ["O", 0.1702, 0.2496, 0.4848], ["O", 0.6252, 0.8216, 0.2123], ["Nb", 0.9343, 0.6026, 0.8403], ["O", 0.7675, 0.9127, 0.7811], ["O", 0.3826, 0.766, 0.4505], ["O", 0.8356, 0.8402, 0.2748], ["Al", 0.2582, 0.3129, 0.5427], ["O", 0.5411, 0.3167, 0.4377], ["O", 0.0108, 0.1367, 0.633], ["Al", 0.3899, 0.6463, 0.7489], ["O", 0.8075, 0.9624, 0.6843], ["O", 0.0973, 0.6501, 0.4069], ["Nb", 0.1039, 0.3299, 0.4391], ["O", 0.3043, 0.9318, 0.7566], ["O", 0.1747, 0.3673, 0.585], ["O", 0.8626, 0.0801, 0.5615], ["O", 0.7961, 0.1318, 0.3194], ["O", 0.2549, 0.531, 0.7077], ["O", 0.8915, 0.5533, 0.2295], ["O", 0.2776, 0.5171, 0.4305], ["O", 0.2447, 0.3088, 0.6755], ["O", 0.8209, 0.4568, 0.4816], ["Nb", 0.4176, 0.6198, 0.4806], ["O", 0.8578, 0.6153, 0.9009], ["Nb", 0.5489, 0.4226, 0.6074], ["Nb", 0.2069, 0.254, 0.3301], ["O", 0.9647, 0.4903, 0.3145], ["O", 0.096, 0.069, 0.3095], ["O", 0.8034, 0.5317, 0.3893], ["O", 0.8053, 0.7044, 0.4938], ["O", 0.2773, 0.0895, 0.4656], ["O", 0.3305, 0.7038, 0.7937], ["O", 0.2249, 0.3792, 0.284], ["O", 0.6005, 0.0225, 0.5432], ["Nb", 0.0307, 0.5081, 0.7066], ["O", 0.6496, 0.8633, 0.6057], ["O", 0.1482, 0.1193, 0.5612], ["O", 0.5223, 0.7839, 0.7182], ["Al", 0.229, 0.7693, 0.7815], ["O", 0.6266, 0.4738, 0.5479], ["Nb", 0.1218, 0.0249, 0.5014], ["O", 0.1569, 0.5439, 0.2336], ["Nb", 0.306, 0.5852, 0.2763], ["O", 0.8829, 0.7414, 0.8173], ["Nb", 0.0307, 0.8866, 0.2874], ["O", 0.0943, 0.8601, 0.526], ["O", 0.317, 0.8731, 0.5713], ["Al", 0.3419, 0.8857, 0.2938], ["O", 0.8826, 0.1764, 0.8379], ["O", 0.3841, 0.1105, 0.3694], ["O", 0.4628, 0.0517, 0.2782], ["O", 0.5786, 0.6681, 0.4519], ["O", 0.6982, 0.5693, 0.6435], ["O", 0.0822, 0.2846, 0.371], ["Al", 0.1942, 0.176, 0.6278], ["Nb", 0.281, 0.0616, 0.7255], ["O", 0.1414, 0.6084, 0.5397], ["O", 0.001, 0.8197, 0.2177], ["Nb", 0.7749, 0.8118, 0.4529], ["O", 0.9731, 0.3934, 0.7591], ["O", 0.4762, 0.1584, 0.7067], ["O", 0.4511, 0.5222, 0.6295], ["Nb", 0.2755, 0.6978, 0.3969], ["O", 0.6763, 0.5786, 0.2123], ["O", 0.7793, 0.7781, 0.3879], ["O", 0.6701, 0.3306, 0.2786], ["Nb", 0.8017, 0.2839, 0.3226], ["O", 0.9668, 0.9595, 0.4631], ["Nb", 0.1289, 0.7472, 0.5692], ["O", 0.3773, 0.2664, 0.2968], ["Nb", 0.4853, 0.1953, 0.3146], ["Nb", 0.8806, 0.682, 0.6606], ["O", 0.808, 0.5006, 0.7903], ["O", 0.8845, 0.3122, 0.2479], ["O", 0.3301, 0.2259, 0.7608], ["O", 0.0446, 0.4336, 0.4682], ["O", 0.8048, 0.2149, 0.6422], ["O", 0.0639, 0.7388, 0.633], ["O", 0.3738, 0.7717, 0.2627], ["Nb", 0.282, 0.3539, 0.7426], ["Nb", 0.0157, 0.3373, 0.826], ["O", 0.1254, 0.6767, 0.731], ["Nb", 0.93, 0.8959, 0.7856], ["O", 0.4868, 0.6142, 0.2745], ["O", 0.8825, 0.5177, 0.6842], ["O", 0.2194, 0.0581, 0.6621], ["O", 0.9231, 0.5861, 0.5567], ["O", 0.3352, 0.6819, 0.621], ["O", 0.2673, 0.587, 0.3404], ["Nb", 0.8322, 0.9514, 0.6158], ["O", 0.1933, 0.8888, 0.2801], ["O", 0.3792, 0.4691, 0.5172], ["O", 0.0973, 0.9854, 0.7542], ["O", 0.6892, 0.1871, 0.4647], ["O", 0.7138, 0.9311, 0.4765], ["O", 0.6719, 0.0991, 0.7269], ["Nb", 0.7091, 0.3345, 0.4298], ["O", 0.9685, 0.7532, 0.3344], ["O", 0.8822, 0.7676, 0.715], ["Al", 0.7983, 0.6583, 0.3553], ["O", 0.886, 0.826, 0.6114], ["Nb", 0.6669, 0.7075, 0.2504], ["Al", 0.7244, 0.4931, 0.2562], ["O", 0.9804, 0.0096, 0.8402], ["O", 0.9038, 0.3153, 0.5476], ["O", 0.3001, 0.2855, 0.3901], ["O", 0.5188, 0.995, 0.6402], ["Nb", 0.7765, 0.1048, 0.5009], ["O", 0.147, 0.3713, 0.8763], ["O", 0.3404, 0.8434, 0.3556], ["O", 0.133, 0.302, 0.781], ["Al", 0.7871, 0.5605, 0.5213], ["Nb", 0.2856, 0.5122, 0.6364], ["O", 0.9215, 0.1769, 0.4595], ["O", 0.0624, 0.4343, 0.6454], ["O", 0.64, 0.2426, 0.3624], ["O", 0.3599, 0.2885, 0.5917], ["O", 0.4254, 0.5161, 0.7637], ["Nb", 0.6077, 0.1578, 0.6678], ["Nb", 0.4858, 0.8738, 0.5783], ["O", 0.9624, 0.4579, 0.8567], ["Al", 0.9955, 0.4888, 0.252], ["Nb", 0.6801, 0.9408, 0.7296], ["Al", 0.3737, 0.2013, 0.4191], ["O", 0.7015, 0.5852, 0.3034], ["Nb", 0.9597, 0.2676, 0.6063], ["Al", 0.9559, 0.5341, 0.3757], ["Al", 0.9743, 0.4792, 0.5186], ["O", 0.4629, 0.7383, 0.5353], ["O", 0.8763, 0.3551, 0.3897], ["H", 0.9123, 0.2467, 0.2414], ["H", 0.5501, 0.8357, 0.2202], ["H", 0.0872, 0.8398, 0.2042], ["H", 0.9311, 0.6501, 0.2197], ["H", 0.9431, 0.0702, 0.8455], ["H", 0.2192, 0.3522, 0.872], ["H", 0.8259, 0.679, 0.9013], ["H", 0.789, 0.4101, 0.7834]]}, "structure_after_r2scan": {"lattice_angstrom": [[11.424, 0.0, 0.0], [-5.712, 9.894, 0.0], [0.0, 0.0, 27.431]], "sites_fractional": [["W", 0.19, 0.6131, 0.0529], ["Se", 0.8568, 0.2804, 0.9913], ["Se", 0.8561, 0.2796, 0.1131], ["W", 0.3561, 0.9458, 0.0526], ["Se", 0.0242, 0.6129, 0.9917], ["Se", 0.023, 0.6125, 0.1137], ["W", 0.1889, 0.1129, 0.0525], ["Se", 0.8559, 0.78, 0.9923], ["Se", 0.8546, 0.7793, 0.113], ["W", 0.3554, 0.4458, 0.0522], ["Se", 0.0227, 0.1132, 0.9912], ["Se", 0.0224, 0.1131, 0.1135], ["W", 0.5227, 0.7804, 0.0523], ["Se", 0.1894, 0.4472, 0.9915], ["Se", 0.1894, 0.4455, 0.1134], ["W", 0.5228, 0.2794, 0.0523], ["Se", 0.1891, 0.9458, 0.9918], ["Se", 0.1895, 0.9463, 0.1134], ["W", 0.6884, 0.6115, 0.0524], ["Se", 0.3556, 0.279, 0.9915], ["Se", 0.3563, 0.2798, 0.1133], ["W", 0.8558, 0.9473, 0.0524], ["Se", 0.5226, 0.6129, 0.9915], ["Se", 0.5215, 0.613, 0.1127], ["W", 0.6895, 0.1132, 0.052], ["Se", 0.3554, 0.7793, 0.9915], ["Se", 0.3567, 0.7797, 0.1138], ["W", 0.8562, 0.4465, 0.0524], ["Se", 0.5218, 0.1122, 0.9914], ["Se", 0.5232, 0.1131, 0.1132], ["W", 0.0228, 0.779, 0.0527], ["Se", 0.6892, 0.4455, 0.9913], ["Se", 0.6893, 0.4453, 0.1134], ["W", 0.023, 0.2796, 0.0522], ["Se", 0.6894, 0.9465, 0.9911], ["Se", 0.6894, 0.9476, 0.113], ["O", 0.6021, 0.3215, 0.6354], ["O", 0.1199, 0.7066, 0.8307], ["O", 0.1789, 0.2593, 0.4861], ["O", 0.597, 0.8145, 0.2189], ["Nb", 0.9368, 0.6006, 0.8378], ["O", 0.7616, 0.8999, 0.7839], ["O", 0.3477, 0.7564, 0.4562], ["O", 0.8162, 0.8203, 0.2785], ["Al", 0.2626, 0.3296, 0.5434], ["O", 0.5375, 0.325, 0.4368], ["O", 0.0174, 0.1642, 0.6351], ["Al", 0.4151, 0.6803, 0.7455], ["O", 0.821, 0.9954, 0.6881], ["O", 0.0806, 0.6582, 0.4041], ["Nb", 0.1244, 0.3424, 0.4363], ["O", 0.2665, 0.9434, 0.7647], ["O", 0.1786, 0.3853, 0.5848], ["O", 0.8708, 0.1012, 0.5634], ["O", 0.8027, 0.144, 0.324], ["O", 0.2809, 0.559, 0.7056], ["O", 0.8637, 0.5453, 0.2252], ["O", 0.2933, 0.5288, 0.4243], ["O", 0.2569, 0.3335, 0.6746], ["O", 0.8289, 0.4702, 0.4788], ["Nb", 0.4207, 0.6406, 0.4811], ["O", 0.8594, 0.6286, 0.895], ["Nb", 0.5549, 0.442, 0.6063], ["Nb", 0.1913, 0.2432, 0.3298], ["O", 0.9441, 0.4942, 0.3088], ["O", 0.078, 0.0558, 0.3107], ["O", 0.7793, 0.5353, 0.3897], ["O", 0.8024, 0.7138, 0.4934], ["O", 0.2813, 0.0972, 0.4697], ["O", 0.3605, 0.7485, 0.788], ["O", 0.2055, 0.366, 0.2842], ["O", 0.6115, 0.0453, 0.5426], ["Nb", 0.0187, 0.5236, 0.7041], ["O", 0.6588, 0.8871, 0.6076], ["O", 0.1493, 0.1333, 0.5639], ["O", 0.5479, 0.821, 0.7153], ["Al", 0.2306, 0.7791, 0.7807], ["O", 0.6334, 0.4786, 0.5464], ["Nb", 0.1256, 0.0378, 0.5044], ["O", 0.1356, 0.5334, 0.2314], ["Nb", 0.2782, 0.5737, 0.2766], ["O", 0.9319, 0.7643, 0.8088], ["Nb", 0.0129, 0.8726, 0.2896], ["O", 0.0979, 0.8723, 0.5288], ["O", 0.325, 0.8896, 0.569], ["Al", 0.3288, 0.8744, 0.2985], ["O", 0.861, 0.166, 0.812], ["O", 0.3772, 0.1116, 0.373], ["O", 0.4457, 0.0416, 0.2824], ["O", 0.5809, 0.6928, 0.451], ["O", 0.7036, 0.5981, 0.639], ["O", 0.0738, 0.2862, 0.3709], ["Al", 0.1984, 0.1962, 0.6291], ["Nb", 0.2701, 0.0808, 0.7286], ["O", 0.1507, 0.62, 0.538], ["O", 0.994, 0.8148, 0.2207], ["Nb", 0.7807, 0.8289, 0.4532], ["O", 0.9748, 0.4004, 0.7531], ["O", 0.4639, 0.1498, 0.7085], ["O", 0.4582, 0.544, 0.6252], ["Nb", 0.2522, 0.6844, 0.3992], ["O", 0.6455, 0.5699, 0.2138], ["O", 0.7804, 0.7939, 0.3875], ["O", 0.6495, 0.3255, 0.2791], ["Nb", 0.7957, 0.2898, 0.3227], ["O", 0.9734, 0.9715, 0.4644], ["Nb", 0.137, 0.7571, 0.5688], ["O", 0.3621, 0.2609, 0.3012], ["Nb", 0.4741, 0.19, 0.3168], ["Nb", 0.8848, 0.7057, 0.6588], ["O", 0.8198, 0.5178, 0.7825], ["O", 0.8629, 0.3082, 0.2471], ["O", 0.3431, 0.2551, 0.7587], ["O", 0.0656, 0.4519, 0.4639], ["O", 0.8121, 0.2419, 0.6406], ["O", 0.0656, 0.7457, 0.632], ["O", 0.3534, 0.7616, 0.2635], ["Nb", 0.3003, 0.3893, 0.7415], ["Nb", 0.9975, 0.3272, 0.8195], ["O", 0.1326, 0.6886, 0.729], ["Nb", 0.9376, 0.915, 0.7886], ["O", 0.4624, 0.6055, 0.28], ["O", 0.8709, 0.5337, 0.6823], ["O", 0.216, 0.0744, 0.6639], ["O", 0.934, 0.6005, 0.553], ["O", 0.3395, 0.7017, 0.6181], ["O", 0.2189, 0.5731, 0.3377], ["Nb", 0.8398, 0.9767, 0.6186], ["O", 0.1744, 0.8732, 0.2902], ["O", 0.378, 0.4873, 0.5166], ["O", 0.0893, 0.037, 0.7533], ["O", 0.7014, 0.2036, 0.4627], ["O", 0.7283, 0.9532, 0.4776], ["O", 0.6827, 0.1272, 0.7284], ["Nb", 0.7089, 0.3489, 0.4274], ["O", 0.9428, 0.7239, 0.335], ["O", 0.8929, 0.7926, 0.7131], ["Al", 0.7703, 0.6585, 0.3547], ["O", 0.8984, 0.8551, 0.6116], ["Nb", 0.6394, 0.6974, 0.2533], ["Al", 0.7, 0.4859, 0.2557], ["O", 0.9739, 0.0019, 0.8498], ["O", 0.9129, 0.3306, 0.5433], ["O", 0.2762, 0.2759, 0.394], ["O", 0.5299, 0.0185, 0.6391], ["Nb", 0.7931, 0.1315, 0.5002], ["O", 0.0897, 0.3038, 0.8748], ["O", 0.3416, 0.8329, 0.3593], ["O", 0.158, 0.348, 0.7813], ["Al", 0.7938, 0.5715, 0.5194], ["Nb", 0.2927, 0.5335, 0.6351], ["O", 0.9378, 0.1965, 0.4597], ["O", 0.0702, 0.4587, 0.6456], ["O", 0.6321, 0.24, 0.363], ["O", 0.3651, 0.3058, 0.5908], ["O", 0.449, 0.5492, 0.7614], ["Nb", 0.6077, 0.1749, 0.6717], ["Nb", 0.4971, 0.8988, 0.5776], ["O", 0.9335, 0.4355, 0.8514], ["Al", 0.9727, 0.4853, 0.2466], ["Nb", 0.6992, 0.9713, 0.7356], ["Al", 0.3684, 0.2069, 0.4213], ["O", 0.672, 0.5719, 0.3046], ["Nb", 0.9659, 0.2899, 0.6058], ["Al", 0.9411, 0.5655, 0.3662], ["Al", 0.9862, 0.4944, 0.5131], ["O", 0.4802, 0.7633, 0.5345], ["O", 0.8726, 0.3808, 0.3863], ["H", 0.8835, 0.2405, 0.2364], ["H", 0.5167, 0.821, 0.2268], ["H", 0.0797, 0.8371, 0.2059], ["H", 0.904, 0.6415, 0.2153], ["H", 0.9645, 0.0786, 0.8598], ["H", 0.1865, 0.3461, 0.8787], ["H", 0.86, 0.7136, 0.8965], ["H", 0.7746, 0.4197, 0.7808]]}, "definitions": "The barrier for holes is the channel's valence edge less the insulator's, and that for electrons is the insulator's conduction edge less the channel's. By our own rule, the glass's valence edge passes over one filled level for every 20 anions, which in oxides usually puts it 0.2 to 0.7 eV under the highest, and with nitrogen can put it further. Its conduction edge passes over up to as many empty levels that are spread over fewer than ten atoms.", "run_times": ["r²SCAN and HSE06 on the channel in our DFT code, 2 runs (3 to 12 atoms): 24 to 45 s each on 16 vCPUs (AMD EPYC, Intel Xeon).", "melt, quench and vibrations of the glass with PET-MAD, 6 runs (96 atoms): 1,932 to 2,363 s each on 4 vCPUs (AMD EPYC).", "r²SCAN relaxation of the glass in our DFT code, 6 runs (96 atoms): 235 to 810 s each on 16 vCPUs (AMD EPYC, Intel Xeon).", "levels of the glass in our DFT code, once with HSE06 and twice with dielectric-dependent PBE0, 6 runs (96 atoms): 204 to 432 s each on 16 vCPUs (AMD EPYC, Intel Xeon).", "melt and quench of the film with PET-MAD, 16 runs (140 atoms): 1,590 to 2,674 s each on 4 vCPUs (AMD EPYC).", "relaxation of the sheet on the film with PET-MAD and D3, 16 runs (176 atoms): 447 to 1,049 s each on 4 vCPUs (AMD EPYC).", "r²SCAN+rVV10 relaxation of the stack in our DFT code, 16 runs (176 atoms): 77 to 198 s each on 16 vCPUs (AMD EPYC, Intel Xeon)."]}